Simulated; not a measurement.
{"formula": "Y2CuTiS5", "space_group": "Cmc2_1", "property": "refractive index and optical absorption", "method": {"name": "r²SCAN by independent particles, moved to HSE06's gap, without excitons, local fields, phonons or spin–orbit coupling", "program": "dft", "known_error": "We have no test on magnets, and in our tests on 54 other crystals with direct gaps over 1.2 eV, it missed the refractive index measured below the gap by 3% on average."}, "notes": ["HSE06 can hold up moments and open a false gap in a compound that is really a metal, as many with one d electron or a mixed valence are.", "The onsets share the error of HSE06's gap. In our tests on 44 magnetic insulators of 3d metals, HSE06 missed the measured gap, mostly an edge of absorption, by 0.7 eV on average, and was usually too wide.", "The remaining notes are on the crystal's structure and ground state.", "r²SCAN can choose the wrong magnetic order, or give one to a crystal that really has none."], "caution": "Some of these results are doubtful; see the notes after them.", "structure": {"cell": {"a": 3.751, "b": 16.056, "c": 11.198}, "sites": [["Y", "4a", 0, 0.1131, 0], ["Y", "4a", 0, 0.1287, 0.3832], ["Cu", "4a", 0, 0.4352, 0.2418], ["Ti", "4a", 0, 0.1915, 0.6773], ["S", "4a", 0, 0.0488, 0.6343], ["S", "4a", 0, 0.2879, 0.0249], ["S", "4a", 0, 0.3064, 0.3327], ["S", "4a", 0, 0.3513, 0.6861], ["S", "4a", 0, 0.4967, 0.9155]], "relaxed_in": "r²SCAN", "starting_structure": "a calculated one from the Alexandria database"}, "values": {"refractive_index_at_long_wavelengths": 2.94, "electronic_permittivity": 8.66, "refractive_index_at_589_nm": 3.46, "refractive_index_at_589_nm_by_polarisation": {"along a": 3.46, "along b": 3.55, "along c": 3.39}, "birefringence_at_long_wavelengths": 0.044, "birefringence_at_589_nm": 0.162, "abbe_number": null, "onset_of_direct_absorption_at_1_per_μm_eV": 1.78, "onset_above_band_gap_eV": 0.14, "onset_of_direct_absorption_at_10_per_μm_eV": 2.19, "direct_absorption_at_589_nm_per_μm": 5.9, "efficiency_of_an_ideal_solar_cell_0.5_μm_thick_by_direct_absorption_percent": 24.6}, "ground_state": {"method": "r²SCAN", "program": "dft", "energy_above_hull_meV_per_atom": 67, "magnetic_order": "antiferromagnetic"}, "notes_on_the_results": {"notes": ["Every transition is moved up by 0.94 eV, which makes the least direct gap 1.78 eV, as in HSE06. The band gap in HSE06 is 1.64 eV, and without phonons nothing is absorbed between the two.", "The transition across r²SCAN's least direct gap is weak: its Kane energy 2|p|²/m is 0.01 eV, as a mean over polarisations (0.00 along a, 0.04 along b and 0.00 along c). The first transition at that point whose mean Kane energy is 1 eV or more lies 2.23 eV higher.", "The polarisations' onsets lie close together: their spread, from where one reaches 1 per μm to where all do, is 0.03 eV.", "Up to 9 eV, the mean ε₂, smoothed by 0.1 eV, has peaks of 7.3 at 3.2 eV and 9.3 at 6.7 eV.", "Light of 589 nm lies above the direct gap, so the index there is the real part of a complex one, which we haven't tested and which can change fast with the wavelength. The mean index doesn't rise from 656 nm to 486, where it is 3.50 and 3.35, so it has no Abbe number.", "Sunlight (AM1.5G) offers 24.4 mA/cm² above the band gap of 1.64 eV, of which a film 500 nm thick on a mirror, with no reflection at its front, absorbs 20.0 by direct transitions. With only the radiative loss of a perfect absorber with that gap, a film's efficiency would be 24.6%. That is as uncertain as the absorption near the edge.", "The shift exceeds the gap that it corrects, so the strength of the absorption near the edge is uncertain. Where that absorption is strong, the index is uncertain too, even at long wavelengths. In a magnet one shift for all transitions is crude, and those within an ion's own shell, which colour many such crystals, are missing.", "The order of its spins splits polarisations that the given structure makes alike, so the spread of the onsets is unsure, and the birefringence may owe something to that order.", "The remaining notes are on the crystal's structure and ground state.", "Without a U, the gap in r²SCAN of a compound with moments on an open d shell can be several times too narrow."]}, "run_times": {"this_property": ["HSE06 single point with band energies (36 atoms, 12 k-points, bands at 8 k-points, spin-polarised): 1.7 min on 32 vCPUs (AMD EPYC).", "r²SCAN single point with independent-particle optics (36 atoms, 60 k-points, 358 bands, k·p interpolation between the k-points, spin-polarised): 4.2 min on 16 vCPUs (AMD EPYC).", "r²SCAN single point with independent-particle optics (36 atoms, 60 k-points, 1 k-point for the optics, 109 empty bands, spin-polarised): 2.5 min on 16 vCPUs (AMD EPYC).", "Together these used 2.7 vCPU-hours."]}}